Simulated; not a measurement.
{"formula": "BaV6O11", "space_group": "P6_3/mmc", "property": "relaxed structure and ground state", "method": {"name": "LDA", "program": "dft", "in_general": "The crystal is relaxed with density functional theory in a plane-wave PAW code, using LDA, the local density approximation, with spin. DFT starts from a learned potential's guess (PET-MAD or PET-OMat) where that lies near the starting structure, and from the starting structure too where the guess goes far. A few collinear magnetic orders are tried wherever a moment survives, and the relaxation keeps the starting symmetry unless such an order lowers it. All this is at 0 K, for perfectly ordered crystals, without zero-point energy, spin–orbit coupling, a Hubbard U or long-range dispersion forces.", "caveats": ["The ground state's runs didn't search the filling of the open d or f shell, so a state of lower energy, perhaps with a gap, may have been missed.", "Its PAW files were made for PBE, and in tests two programs' LDA formation energies typically differed by 0.01 eV per atom, and by 0.02 in oxides."]}, "structure": {"cell": {"a": 5.637, "c": 13.065}, "sites": [["Ba", "2c", "1/3", "2/3", 0.25], ["V", "2d", "1/3", "2/3", 0.75], ["V", "4e", 0, 0, 0.1483], ["V", "6g", 0.5, 0, 0], ["O", "4f", "1/3", "2/3", 0.5937], ["O", "6h", 0.8497, 0.6994, 0.25], ["O", "12k", 0.1689, 0.3378, 0.0804]], "relaxed_in": "LDA", "starting_structure": "a calculated one from the Materials Project", "before_relaxation": {"space_group": "P6_3/mmc", "cell": {"a": 5.818, "c": 13.258}, "sites": [["Ba", "2c", "1/3", "2/3", 0.25], ["V", "2d", "1/3", "2/3", 0.75], ["V", "4e", 0, 0, 0.1467], ["V", "6g", 0.5, 0, 0], ["O", "4f", "1/3", "2/3", 0.5859], ["O", "6h", 0.8505, 0.701, 0.25], ["O", "12k", 0.1703, 0.3406, 0.0788]]}}, "values": {"volume_Å3_per_atom": 9.99, "density_g_per_cm3": 5.72, "formation_energy_eV_per_atom": -2.769, "band_gap_eV": 0.0, "magnetic_order": "ferromagnetic", "net_spin_moment_μB_per_formula_unit": 5.22, "largest_atomic_spin_moment_μB": 1.0}, "notes_on_the_results": {"notes": ["Relaxed BaV₆O₁₁: space group P6_3/mmc, 36 atoms in the primitive cell, 9.99 Å³ per atom, 5.72 g/cm³", "Neighbours: Ba has 12 O (6 at 2.74 and 6 at 2.82 Å) [BaO₁₂ anticuboctahedron]. V1 has 5 O (3 at 1.79 and 2 at 2.04 Å) [VO₅ trigonal bipyramid]. V2 has 6 O (3 at 1.87 and 3 at 1.98 Å) [VO₆ octahedron, angles 80 to 99°]. V3 has 6 O (4 at 1.93 and 2 at 2.04 Å) [VO₆ octahedron]. O1 has 4 V at 2.04 Å. O2 has 3 V (1 at 1.79 and 2 at 1.98 Å) and 2 Ba at 2.82 Å. O3 has 3 V (1 at 1.87 and 2 at 1.93 Å) and 1 Ba at 2.74 Å. The shortest V–V distance is 2.66 Å and Ba–V 3.25 Å.", "Formation energy: −2.769 eV per atom, from bcc Ba (space group Im-3m), bcc V (space group Im-3m) and O₂ molecules.", "Magnetism: ferromagnetic, with a net moment of 5.22 μB per formula unit (μ₀M = 0.338 T). The moments within atomic spheres, whose radii are about 0.4 of each atom's shortest bond and so grow with it, are V1 0.94, V2 1.00, V3 0.30 μB.", "This is the lowest state found from 18 collinear starts. On the structure relaxed from parallel spins, rougher runs with fewer k-points give the states these energies in meV per magnetic atom, by the share of pairs that are opposed: parallel, 0; none of V2–V2 at 2.66 Å, 2/3 of V3–V3 at 2.82 Å and 1/3 of V1–V2 at 3.52 Å, +21; all of V2–V2 at 2.66 Å, none of V3–V3 at 2.82 Å and half of V1–V2 at 3.52 Å, +31. With each relaxed and with the full k-points, the best other state lies 17.1 meV per magnetic atom higher. The list leaves out further states, from +34 up. The atoms that count as magnetic here are half of the V.", "Band gap (LDA): none, so it is a metal. The density of states at the Fermi level, averaged over about 0.1 eV, is 0.65 per eV per atom. Its spin polarisation is 44%, in favour of the majority spin."]}, "run_times": {"this_calculation": ["The learned potential PET-OMat, first guess at the structure, which DFT may not use (36 atoms): 14 s on 4 vCPUs (Intel Xeon).", "LDA single point, 11 runs (36 atoms): from 9 s (75 k-points, light settings) to 30 s (32 k-points, spin-polarised) on 4 vCPUs, summing to 3.8 min.", "LDA single point, 6 runs (spin-polarised): from 15 s (36 atoms, 75 k-points, light settings) to 3.1 min (72 atoms, 200 k-points) on 16 vCPUs, summing to 5.6 min.", "LDA relaxation, 5 runs: from 16 s (36 atoms, 147 k-points, 7 steps) to 9.2 min (72 atoms, 60 k-points, spin-polarised, 9 steps) on 16 vCPUs, summing to 11 min.", "LDA single point, 2 runs (36 atoms, 75 k-points, spin-polarised, light settings): 42 to 58 s each on 4 vCPUs.", "LDA single point, 6 runs (spin-polarised, light settings): from 17 s (36 atoms, 75 k-points) to 3.7 min (36 atoms, 50 k-points) on 16 vCPUs, summing to 12 min.", "LDA single point with band energies (36 atoms, 400 k-points, bands at 71 k-points, spin-polarised): 41 s on 16 vCPUs (AMD EPYC).", "Together these used 8.3 vCPU-hours."]}}